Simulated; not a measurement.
{"formula": "TiOCl", "space_group": "Pmmn", "property": "the elastic constants, and the bulk, shear and Young's moduli", "method": {"name": "small strains, starting from the crystal as relaxed in rVV10", "program": "VASP 6.6.1", "run_in": "rVV10", "as_run": ["VASP strained the relaxed crystal, in rVV10."], "by_quantity": ["bulk modulus: rVV10, Hill's mean"], "in_general": "The cell is strained slightly along each independent direction, its atoms are relaxed, and the elastic constants are read from the stresses, in the ground state's own method and magnetic order. The moduli are Hill's means for a dense polycrystal at 0 K. They say how a perfect crystal gives at first, and nothing of when it yields or breaks. Our DFT code, VASP or ABINIT gives the forces and stresses, and our own scripts fit the constants to them. Outside our DFT code they also relax the atoms, and they correct VASP's stress for its cutoff."}, "notes": ["VASP strained the relaxed crystal, in rVV10."], "caution": "Some of these results are doubtful; see the notes after them.", "values": {"bulk_modulus_in_GPa": 46, "shear_modulus_in_GPa": 32, "Young's_modulus_in_GPa": 78}, "structure": {"origin_choice": 2, "cell": {"a": 3.275, "b": 4.019, "c": 7.465}, "sites": [["Ti", "2a", 0.25, 0.25, 0.0963], ["O", "2b", 0.25, 0.75, 0.0804], ["Cl", "2b", 0.25, 0.75, 0.6632]], "relaxed_in": "rVV10", "starting_structure": "a measured one from the Crystallography Open Database"}, "notes_on_the_results": {"notes": ["Elastic constants in GPa (atoms relaxed under strains of about 2%, x along a and y in the plane of a and b): C₁₁ = 150, C₁₂ = 14.4, C₁₃ = 20.4, C₂₂ = 222, C₂₃ = 21.9, C₃₃ = 36.9, C₄₄ = 18.3, C₅₅ = 17.8, C₆₆ = 43.1.", "A polycrystal, by Hill's mean: bulk modulus 46.1 GPa, shear modulus 32.2 GPa, Young's modulus 78.3 GPa, Poisson's ratio 0.22. The crystal is so anisotropic that the mean is only a rough guide, since Reuss's and Voigt's bounds put the bulk modulus between 34.1 and 58.1 GPa and the shear modulus between 25.0 and 39.3 GPa.", "A strain moves atoms by up to 0.07 Å, so a constant may depend on the strain's size."]}, "run_times": {"this_calculation": ["The learned potential PET-OMat, finite-difference Hessian to precondition DFT's relaxation, 7 runs (6 atoms): 7 to 12 s each on 4 vCPUs, summing to 61 s.", "VASP, rVV10 relaxation in a fixed cell for the elastic constants, 7 runs (6 atoms, 3,213 k-points): from 10 min (3 steps) to 55 min (7 steps) on 16 vCPUs, summing to 3.1 h.", "VASP, rVV10 single point for the elastic constants (6 atoms, 3,213 k-points): 4.1 min on 16 vCPUs (AMD EPYC).", "Together these used 51 vCPU-hours."]}}